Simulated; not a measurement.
{"formula": "Ca2Ni2Rh", "space_group": "Immm", "property": "orbital make-up of the electronic states", "method": {"name": "r²SCAN, with Löwdin's projections of the states", "program": "our DFT code", "known_error": "In our tests on 61 crystals, our DFT code and VASP agreed within 0.05 eV on a centre and 1 point on a share nine times in ten, but another choice of orbitals often changes a share by 10 to 60% of itself, and typically moves a centre by 0.1 eV, or by 0.3 for an early metal's d and 0.7 for a metal's p."}, "notes": ["Our DFT code projects the states on free atoms' orbitals, made orthogonal by Löwdin's method, and our own script averages over energy, so counts and shares are approximate.", "A shell's centre is the mean energy of the middle 80% of its filled states, over all its element's atoms, and its marks are the means around their 10% and 90% points. Its count includes its share of the bonds, so a formally empty shell has one too.", "Energies are from the Fermi level, and states are counted down to −12 eV. A shell may have gaps between its marks, so its centre is a mean and needn't be a level. Weight in a distant band can pull a mark far out, and the centre too.", "Densities of states are of both spins, and are converged to about 5%, except beside narrow peaks and in dips. Those at the Fermi level are averaged over about 0.1 eV, so beside a steep edge they take in its tail.", "The rest of the states lies in shells that aren't named, such as most elements' outer s, or in no orbital, as between the atoms. Most metals' empty p shells aren't projected on, so their neighbours' counts and shares take in part of that weight.", "The empty d shell of Ca is projected on for the shares, and not for the counts.", "The d shell of Ca is wide enough to take in part of the neighbours' states, so its weight at the Fermi level can be too high."], "structure": {"cell": {"a": 4.298, "b": 4.857, "c": 8.779}, "sites": [["Ca", "4i", 0, 0, 0.3034], ["Ni", "4g", 0, 0.2515, 0], ["Rh", "2b", 0, 0.5, 0.5]], "relaxed_in": "r²SCAN", "starting_structure": "a calculated one from the Alexandria database"}, "values": {"filled_shells": {"Ni 3d": {"electrons_per_atom": 9.0, "centre_eV": -1.54, "lower_mark_eV": -2.9, "upper_mark_eV": -0.5}, "Rh 4d": {"electrons_per_atom": 8.7, "centre_eV": -2.25, "lower_mark_eV": -3.5, "upper_mark_eV": -0.6}}, "states_at_the_fermi_level_per_eV_per_atom": 0.42, "mean_states_per_eV_per_atom_in_ranges_from_the_fermi_level": {"−1.5 to 0 eV": 1.73, "−0.3 to 0 eV": 0.78, "0 to 0.3 eV": 0.51, "0 to 1.5 eV": 0.56}, "shares_at_the_fermi_level_percent": {"Ni 3d": 42, "Rh 4d": 25, "Ca 3d": 12, "the rest": 21}, "states_at_the_fermi_level_per_eV_per_atom_of_its_element": {"Ca 3d": 0.13, "Ni 3d": 0.45, "Rh 4d": 0.53}}, "ground_state": {"method": "r²SCAN", "program": "our DFT code", "energy_above_hull_meV_per_atom": 29, "magnetic_order": "none"}, "notes_on_the_results": {"notes": ["Within 1.5 eV of the Fermi level the density of states, per eV and atom and averaged over about 0.1 eV, is highest (2.71) at −1.25 eV. It stays above half of that from −2.28 to −0.78 eV, which reaches beyond those 1.5 eV. Within 1.5 eV of the Fermi level it is lowest (0.39) at +0.60 eV."]}, "run_times": {"this_property": ["Our DFT code, r²SCAN single point with density of states, 2 runs (5 atoms, 9×9×9 k-mesh, 17×17×17 k-mesh for the density of states): 13 to 16 s each on 16 vCPUs (AMD EPYC).", "Of these, the runs added for the analysis of the shells (methods run: r²SCAN) used 4.3 vCPU-minutes.", "Of these, the runs added for the analysis of the Fermi level (methods run: r²SCAN) used 3.5 vCPU-minutes.", "A calculation may also rest on runs that weren't added for it."]}}